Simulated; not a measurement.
{"formula": "Ag3In3SnS8", "space_group": "R-3m", "property": "effective masses", "method": {"name": "r²SCAN without spin–orbit coupling or phonons, as the bare bands' conductivity masses, averaged over each edge's carriers at 300 K", "program": "The DFT code and BoltzTraP2 26.3.1"}, "notes": ["A carrier's mass is the harmonic mean over directions.", "The distance to the next band is the least at one k-point, among the states within 0.1 eV of the edge.", "Spin–orbit coupling splits a degenerate valence top, and can make the holes' density-of-states mass lighter.", "The remaining notes are on the crystal's structure and ground state.", "r²SCAN puts Cu's and Ag's filled d levels too high, so such a compound's gap is typically 0.6 to 1.1 eV too narrow, and can close."], "caution": "Some of these results are doubtful; see the notes after them.", "structure": {"cell": {"a": 7.538, "c": 19.303}, "sites": [["Ag", "9d", 0.5, 0, 0.5], ["In", "9e", 0.5, 0, 0], ["Sn", "3a", 0, 0, 0], ["S", "6c", 0, 0, 0.2581], ["S", "18h", 0.1612, 0.8388, 0.077]], "relaxed_in": "r²SCAN", "starting_structure": "a calculated one from the Alexandria database"}, "values": {"electron_mass_mₑ": 0.4, "electron_masses_by_direction_mₑ": {"in the ab plane": 0.36, "along c": 0.53}, "electron_density_of_states_mass_mₑ": 0.72, "effective_density_of_conduction_states_at_300_K_per_cm3": 1.5e+19, "conduction_bottom_at": "Γ", "distance_to_the_next_conduction_band_eV": 0.0, "hole_mass_mₑ": 0.66, "hole_masses_by_direction_mₑ": {"in the ab plane": 0.81, "along c": 0.48}, "hole_density_of_states_mass_mₑ": 3.8, "effective_density_of_valence_states_at_300_K_per_cm3": 1.9e+20, "valence_top_at": "Γ", "distance_to_the_next_valence_band_eV": 0.0}, "ground_state": {"method": "r²SCAN", "program": "dft", "energy_above_hull_meV_per_atom": 35, "magnetic_order": "none"}, "notes_on_the_results": {"notes": ["Two bands meet at the conduction bottom, to within 5 meV.", "Two bands meet at the valence top, to within 5 meV.", "The gap of these bands, 0.46 eV, is well under HSE06's with spin–orbit coupling, 0.94, so their edges may be other states than the real ones, or have other shapes."], "on_the_method": {"known_error": "These bands' gap is far from HSE06's, which our tests don't cover, and a light band's mass can then be off by a factor of two or more."}}, "run_times": {"this_property": ["r²SCAN single point with band energies (15 atoms, 4×4×4 k-mesh, bands at 32 k-points): 27 s on 4 vCPUs (AMD EPYC).", "r²SCAN single point with band energies, 5 runs (15 atoms, 4×4×4 k-mesh): from 13 s (bands at 189 k-points) to 22 s (bands at 320 k-points) on 16 vCPUs (AMD EPYC), summing to 89 s.", "BoltzTraP2, band interpolation and Boltzmann transport (15 atoms, 9 bands, 698 irreducible k-points): 18 s on 4 vCPUs (Intel Xeon).", "Together these used 27 vCPU-minutes."]}}